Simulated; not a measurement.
{"formula": "Sr4Ti3VO12", "space_group": "I4/mmm", "property": "magnetic ordering temperature, exchange couplings and magnons", "method": {"name": "r²SCAN+U (U = 1.4 eV on Ti and 1 eV on V) fit to collinear orders' energies, with a classical Monte Carlo", "program": "The DFT code and UppASD 6.0.2", "known_error": "On oxides and fluorides with a U it was mostly too low, and came within a quarter of the measured ordering temperature for 7 of 9 in our first test but only 1 of 11 in a second, where it gave 0.1 to 2 times the measured one, and it was far too high for a ferromagnetic iodide."}, "notes": ["These values belong to the calculated collinear order, which may well not be the real one, and another order would have others.", "The couplings are from the energies of collinear orders, with the relaxed crystal held. 12 runs were made, in cells of up to 80 atoms. The k-meshes have 24 to 48 points.", "The model leaves out anisotropy, which can hold a collinear order against a small gain.", "The Curie–Weiss temperature is much rougher than an ordering temperature, and can have the wrong sign where couplings compete.", "A coupling's neighbours are the number of such pairs that an atom of its first site has, on average.", "With the same couplings, quantum spins S would have mean-field and Curie–Weiss temperatures (S + 1)/S times as large as these classical ones.", "With a U the couplings and magnons may still be too strong. Classical spins order too low, which can hide that in the temperature.", "The remaining notes are on the crystal's structure and ground state.", "r²SCAN+U can choose the wrong magnetic order, or give one to a crystal that really has none.", "A U can give moments to a compound with one d electron that really has none, as it does the metal SrVO₃, and VO₂, whose ions really pair.", "With a U, an order of the d orbitals can distort a crystal far more than it really does."], "caution": "Some of these results are doubtful; see the notes after them.", "structure": {"cell": {"a": 7.781, "c": 7.817}, "sites": [["Sr", "8f", 0.25, 0.25, 0.25], ["Ti", "2a", 0, 0, 0], ["Ti", "4c", 0, 0.5, 0], ["V", "2b", 0, 0, 0.5], ["O", "4d", 0, 0.5, 0.25], ["O", "4e", 0, 0, 0.2495], ["O", "8i", 0.251, 0, 0], ["O", "8j", 0.2531, 0.5, 0]], "relaxed_in": "r²SCAN+U (U = 1.4 eV on Ti and 1 eV on V)", "starting_structure": "a calculated one from the Alexandria database"}, "values": {"neel_temperature_K": null, "mean_field_temperature_K": null, "curie_weiss_temperature_K": -8.0, "model_keeps_the_order": false, "magnon_bandwidth_meV": null, "mean_spins_with_what_they_induce_μB": {"V": 1.0}, "chief_couplings": [{"pair": "V–V", "distance_Å": 6.74, "neighbours": 4, "spins": "opposed", "J_meV": 0.01}, {"pair": "V–V", "distance_Å": 6.76, "neighbours": 4, "spins": "parallel", "J_meV": -0.04}, {"pair": "V–V", "distance_Å": 7.78, "neighbours": 4, "spins": "opposed", "J_meV": -0.11}, {"pair": "V–V", "distance_Å": 7.82, "neighbours": 2, "spins": "parallel", "J_meV": -0.75}]}, "ground_state": {"method": "r²SCAN+U", "program": "dft", "energy_above_hull_meV_per_atom": 5, "magnetic_order": "antiferromagnetic", "kind_of_order_is_decided_in_this_method": false}, "notes_on_the_results": {"notes": ["They are fitted to E = −Σ J e·e over pairs of unit vectors, so a positive J favours parallel spins. There are 4 couplings, out to 7.8 Å, which take in those of longer bonds. The fit misses the energies by 0.02 meV per spin, where those energies span 1.8 meV per spin. One of the orders lies 1.4 meV per spin below the calculated order.", "All of one atom's couplings add up to: V −1.29 meV. In such a sum each counts as positive where it favours this order. In the model, parallel spins lie 0.38 meV per spin above this order, with the structure held.", "Cooled in UppASD, the model ends in a spiral or canted state, 1.6 meV per spin below this order. In that state the V–V pairs at 6.76 Å that are parallel in this order have a mean cosine of 0.00, and the V–V pairs at 7.82 Å that are parallel in this order have a mean cosine of −1.00.", "In a classical Monte Carlo (UppASD) the cooled state orders at 4.1 K, against 7.5 K in mean field. Since that state isn't the collinear order that was calculated, neither of its temperatures is given as a value.", "The remaining notes are on the crystal's structure and ground state.", "The crystal's structure is within 0.1 Å of space group Im-3m.", "The crystal's relaxation began in space group Im-3m with 20 atoms in the primitive cell, and didn't keep that symmetry.", "The magnetic order is undecided, since the lowest states are too close to rank with confidence.", "The gap depends on the order: in r²SCAN+U and on the same k-points, another state, with a net moment of 1.0 μB per formula unit, has a gap that is 0.16 eV narrower."]}, "run_times": {"this_property": ["r²SCAN+U single point, 12 runs (spin-polarised): from 25 s (40 atoms, 48 k-points) to 90 s (80 atoms, 24 k-points) on 16 vCPUs, summing to 8.3 min.", "UppASD, classical Heisenberg Monte Carlo temperature scan with the model's ground state (2 spins and 14 couplings per cell, supercells of some thousands of spins): 71 s on 16 vCPUs (Intel Xeon).", "Together these used 2.5 vCPU-hours."]}}